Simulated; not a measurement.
{"formula": "PbBi6O4(PO4)4", "space_group": "P-1", "property": "relaxed structure and formation energy", "method": {"name": "r²SCAN", "program": "dft", "known_error": "On oxides and halides in our tests, it missed measured formation enthalpies by 0.07 eV per atom and volumes by 1% on average. Its competing phases and elements may have used any of our builds. Put on one zero, their energies agreed within 0.13 meV per atom in nine of ten, but about one magnetic run in fifty ended in another state."}, "notes": ["A learned potential took the relaxation's first steps, and DFT finished it. No distortion of lower symmetry was looked for, except any that an order of spins or orbitals brings, so the crystal may be unstable against one.", "The values with spin–orbit coupling rest on a further run, with no atom moved. All the others leave it out. In our tests on four compounds of Pb, formation energies lay 0.12 eV per atom below measured enthalpies on average without the coupling, and 0.03 below with it.", "The hull is built from a list of measured and predicted phases of these elements, in the same method. Most of those were relaxed by a learned potential and then loosely by DFT, which in a few left the potential's cell as it was.", "Without spin–orbit coupling, which lowers free atoms of Tl, Pb, Bi and Po, the cohesive energy is too high.", "A label such as Bi1 counts that element's sites, in the structure's order.", "The formation energy is relative to fcc Pb, rhombohedral Bi, black P (measured enthalpies usually start from red P or else from white P, which lies higher) and O₂ molecules.", "Our list of phases has no other structure of this formula, so none was compared.", "With spin–orbit coupling a gap in r²SCAN is usually too narrow, so it needn't be nearer the real one than the gap without."], "values": {"formation_energy_eV_per_atom": -1.945, "energy_above_hull_meV_per_atom": 0, "cohesive_energy_eV_per_atom": 4.75, "band_gap_eV": 3.94, "gap_is_direct": false, "least_direct_gap_eV": 4.05, "density_g_per_cm3": 7.38, "volume_Å3_per_atom": 13.82, "magnetic_order": "none", "formation_energy_with_spin_orbit_eV_per_atom": -1.836, "band_gap_with_spin_orbit_eV": 3.4, "least_direct_gap_with_spin_orbit_eV": 3.49, "dimensions_of_bonding": 3, "is_polar": false, "nearest_neighbours_Å": {"P–O": 1.54, "Bi–O": 2.12, "Pb–O": 2.56}, "neighbours": {"Pb": "8 O at 2.56 to 2.77 Å [2 more O at 3.10 Å]", "Bi1": "6 O (5 at 2.12 to 2.46 and 1 at 2.91 Å) [1 more O at 3.23 Å]", "Bi2": "7 O at 2.18 to 3.02 Å [2 more O at 3.12 to 3.21 Å]", "Bi3": "8 O at 2.25 to 2.77 Å", "P1 and P2": "4 O at 1.54 to 1.55 Å", "O1": "1 P at 1.55 Å and 3 Bi (1 at 2.45, 1 at 2.91 and 1 at 3.02 Å)", "O2, O3 and O7": "1 P at 1.54 Å, 1 Bi at 2.41 to 2.46 Å and 1 Pb at 2.56 to 2.67 Å", "O4, O8 and O10": "1 P at 1.54 to 1.55 Å and 2 Bi (1 at 2.27 to 2.34 and 1 at 2.73 to 2.77 Å)", "O5": "1 P at 1.55 Å and 2 Bi at 2.47 and 2.67 Å", "O6": "3 Bi (1 at 2.12, 1 at 2.25 and 1 at 2.35 Å) and 1 Pb at 2.77 Å", "O9": "4 Bi at 2.18 to 2.56 Å"}, "shortest_distances_of_other_pairs_Å": {"Bi–P": 3.31, "Bi–Bi": 3.53, "Pb–Bi": 3.88}, "lowest_mixture_of_other_formulas": [{"formula": "BiPO4", "space_group": "P2_1/c", "share_of_atoms": 0.387, "formation_energy_eV_per_atom": -2.089, "structure_is_from": "the Materials Project"}, {"formula": "Bi3O3(PO4)", "space_group": "C2/m", "share_of_atoms": 0.355, "formation_energy_eV_per_atom": -1.736, "structure_is_by_analogy": true}, {"formula": "PbBiO(PO4)", "space_group": "P-1", "share_of_atoms": 0.258, "formation_energy_eV_per_atom": -1.928, "structure_is_from": "the Materials Project"}], "energy_above_that_mixture_meV_per_atom": -23}, "measured": ["Measured at an unlisted temperature: a = 7.029 Å, b = 7.627 Å, c = 9.268 Å, α = 107.30°, β = 93.40° and γ = 112.07° (Acta Crystallographica B, 2003; COD 2103951). The relaxed volume is 0.7% smaller. In the measured cell, the relaxed fractional coordinates put every atom within 0.07 Å of its measured place.", "Measured: volume 13.91 Å³/atom (293 K, diffraction).", "Measured: volume 13.73 Å³/atom (diffraction)."], "structure": {"cell": {"a": 6.999, "b": 7.636, "c": 9.217, "alpha": 107.31, "beta": 93.13, "gamma": 112}, "sites": [["Pb", "1a", 0, 0, 0], ["Bi", "2i", 0.1952, 0.6944, 0.6726], ["Bi", "2i", 0.3307, 0.124, 0.5088], ["Bi", "2i", 0.4378, 0.7904, 0.085], ["P", "2i", 0.0473, 0.2691, 0.7566], ["P", "2i", 0.3478, 0.4016, 0.259], ["O", "2i", 0.0458, 0.7874, 0.4157], ["O", "2i", 0.1258, 0.827, 0.1593], ["O", "2i", 0.1319, 0.2673, 0.2812], ["O", "2i", 0.1484, 0.5002, 0.8328], ["O", "2i", 0.2113, 0.178, 0.7589], ["O", "2i", 0.3266, 0.9043, 0.9], ["O", "2i", 0.3564, 0.332, 0.0857], ["O", "2i", 0.3778, 0.6232, 0.3164], ["O", "2i", 0.4437, 0.9697, 0.6339], ["O", "2i", 0.4805, 0.6219, 0.6455]], "relaxed_in": "r²SCAN", "before_relaxation": {"source": "a measured one from the Crystallography Open Database", "space_group": "P-1", "cell": {"a": 7.029, "b": 7.627, "c": 9.268, "alpha": 107.3, "beta": 93.4, "gamma": 112.07}, "sites": [["Pb", "1a", 0, 0, 0], ["Bi", "2i", 0.1942, 0.6945, 0.6721], ["Bi", "2i", 0.3325, 0.125, 0.5078], ["Bi", "2i", 0.4345, 0.784, 0.0848], ["P", "2i", 0.0494, 0.2672, 0.7581], ["P", "2i", 0.3458, 0.4004, 0.2577], ["O", "2i", 0.046, 0.7888, 0.4114], ["O", "2i", 0.124, 0.831, 0.1589], ["O", "2i", 0.129, 0.258, 0.2818], ["O", "2i", 0.144, 0.4962, 0.8322], ["O", "2i", 0.2151, 0.18, 0.762], ["O", "2i", 0.324, 0.907, 0.8971], ["O", "2i", 0.351, 0.333, 0.0852], ["O", "2i", 0.368, 0.6178, 0.3173], ["O", "2i", 0.4425, 0.9684, 0.6315], ["O", "2i", 0.481, 0.622, 0.6483]]}}, "notes_on_the_results": {"notes": ["Through its 8 O, Pb shares edges with 6 Bi and 2 P, and corners with 2 P. Through its 6 O, Bi1 shares edges with 1 Pb and 4 Bi, and corners with 1 Bi (Bi–O–Bi 107°) and 4 P. Through its 7 O, Bi2 shares a face with 1 Bi, edges with 4 Bi and 1 P, and corners with 2 Bi and 3 P. Through its 8 O, Bi3 shares a face with 1 Bi, edges with 2 Pb and 3 Bi, and corners with 1 Bi and 5 P. Through its 4 O, P1 shares an edge with 1 Bi, and corners with 1 Pb and 6 Bi. Through its 4 O, P2 shares an edge with 1 Pb, and corners with 6 Bi.", "The relaxed crystal is itself among the listed phases, one from the Materials Project, and the Materials Project or the COD lists a sample in its space group.", "No moments survive from a start with parallel spins.", "The band gap is indirect, from the zone-boundary point k = (0.5, 0, −0.5) to the zone-boundary point k = (0.5, −0.5, 0). The least direct gap lies at the zone-boundary point k = (0.5, 0, 0). Here k is in the reciprocal axes of the conventional cell.", "Without spin–orbit coupling, a wide gap in r²SCAN of an oxide of Bi is typically within about 10% of the measured edge of absorption."]}, "run_times": {"relaxation_and_ground_state": ["The learned potential PET-MAD, first guess at the structure, which DFT may not use (31 atoms): 11 s on 4 vCPUs (Intel Xeon).", "r²SCAN single point, 2 runs (31 atoms): 15 s (24 k-points, spin-polarised) and 29 s (100 k-points) on 16 vCPUs (AMD EPYC).", "r²SCAN single point (31 atoms, 18 k-points): 16 s on 4 vCPUs (AMD EPYC).", "r²SCAN relaxation (31 atoms, 24 k-points, 8 steps): 19 s on 16 vCPUs (AMD EPYC).", "r²SCAN single point with band energies, 2 runs (31 atoms, 24 k-points): 20 s (bands at 67 k-points) and 24 s (bands at 108 k-points) on 16 vCPUs (AMD EPYC).", "r²SCAN+SOC single point with band energies, 2 runs (31 atoms, 18 k-points): 33 s (bands at 13 k-points) and 41 s (with a search for the band edges over many further k-points) on 16 vCPUs (AMD EPYC).", "Together these used 50 vCPU-minutes."]}}